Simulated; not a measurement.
{"formula": "As2Se3", "space_group": "P-1", "property": "point defect", "of": {"defect": "Ge on As's site", "site": ["As", "2i", 0.0573, 0.1292, 0.1643]}, "method": {"name": "DD-RSH-CAM supercell at one k-point, with the atoms held where r²SCAN+rVV10 left them after a search in PBEsol, and corrected for its size", "program": "VASP 6.6.1, with our DFT code for the band gap and the permittivities, and pydefect 0.10.1 for the correction", "known_error": "Seventeen donors' levels were 0.19 eV from measured ones on average, but the six deeper than 0.1 eV were 0.4 off and the worst 1.7."}, "notes": ["VASP then ran DD-RSH-CAM on four of the defect's structures and on the perfect cell, with the atoms held. Those are the states that were stable in r²SCAN or might become so, and the hybrid hasn't tested any other charge. The valence-band top is the perfect cell's highest level, moved by r²SCAN's step from its k-point to the true top, and the gap of 2.1 eV is DD-RSH-CAM's by our DFT code. DD-RSH-CAM's share of exact exchange falls from 100% at short range to 13% at long range, which is the inverse of the crystal's electronic permittivity, and is half way between at 0.4 Å.", "The remaining notes are on the crystal's structure and ground state.", "The gap in r²SCAN+rVV10 is typically 20 to 30% too narrow, by our tests."], "caution": "Some of these results are doubtful; see the notes after them.", "structure": {"cell": {"a": 6.063, "b": 9.103, "c": 10.547, "alpha": 102.12, "beta": 102.63, "gamma": 89.73}, "sites": [["As", "2i", 0.0573, 0.1292, 0.1643], ["As", "2i", 0.1786, 0.8173, 0.3373], ["As", "2i", 0.3925, 0.6878, 0.6667], ["As", "2i", 0.3942, 0.3701, 0.8275], ["Se", "2i", 0.0545, 0.2848, 0.8804], ["Se", "2i", 0.0854, 0.0779, 0.3829], ["Se", "2i", 0.2316, 0.3792, 0.2438], ["Se", "2i", 0.2604, 0.4275, 0.6104], ["Se", "2i", 0.3219, 0.7824, 0.8853], ["Se", "2i", 0.4955, 0.881, 0.2551]], "relaxed_in": "r²SCAN+rVV10", "starting_structure": "a guess, made by putting other elements into another crystal's structure, and relaxing or resizing it with learned potentials"}, "values": {"stable_charges": null, "transition_levels": null}, "ground_state": {"method": "r²SCAN+rVV10", "program": "our DFT code", "energy_above_hull_meV_per_atom": 21, "magnetic_order": "none"}, "notes_on_the_results": {"notes": ["Charges from +1 to −1 were calculated, in a supercell of 60 atoms whose images lie 11.0 Å apart. There, at one mean-value k-point, away from Γ, VASP relaxed eleven defect structures with PBEsol, and then, with r²SCAN+rVV10, the best at each charge that the defect held. A relaxation stops, often at its first step in the second functional, once it is predicted to gain under 4 meV more in the first or 8 meV in the second, and that gain is counted. One that runs out of steps may have up to 50 meV left. The size correction (after Kumagai and Oba) uses a static permittivity of 7.2 to 10.2 by axis. Of three sites it is on the one that is lowest at a charge of −1, by 0.04 and 0.06 eV in PBEsol. Its other charges were started only there, and on another site its levels may differ. Of the four sites that As has, only three were calculated.", "Its levels in DD-RSH-CAM aren't settled, since at a charge of +1 a carrier has a wide orbital, which in so small a cell gains up to 0.2 eV too much by exchange with itself.", "Counting from the valence-band top, the study from r²SCAN+rVV10's energies, in HSE06's gap of 1.9 eV, has (0/−1) at 0.57 eV. That puts (0/−1) 1.33 eV below HSE06's conduction-band bottom. That study's energy at a charge of 0 isn't plain r²SCAN's, whose self-interaction tends to spread a carrier. The trapped hole's energy is taken from its orbital, as calculated in the same structure without that carrier.", "These further numbers aren't settled. By DD-RSH-CAM's own states, at +1, 0 and −1, (+1/0) lies 0.09 eV above the valence-band top, and (0/−1) lies 0.76 eV above the valence-band top. The energy of so spread a hole depends on the cell. At its one k-point, the perfect crystal's highest filled level lies 0.17 eV below the valence-band top, and the hole gains up to 0.20 eV by exchange with itself.", "The remaining notes are on the crystal's structure and ground state.", "The crystal lies 21 meV per atom above another structure of this formula, a measured one (COD 9011471) in space group P2_1/c."]}, "run_times": {"this_property": ["Our DFT code, r²SCAN DFPT permittivity and Born charges with their ground state (20 atoms, 36 k-points, further k-points of its own for the field's response): 2.0 min on 16 vCPUs (AMD EPYC).", "Our DFT code, RPA@r²SCAN dielectric matrix at one q-point with its ground state (20 atoms, 2 k-points, 2,315 empty bands, 100 eV screening cutoff): 2.5 min on 16 vCPUs (Intel Xeon).", "Our DFT code, DD-RSH-CAM single point (20 atoms, 30 k-points): 9.0 min on 32 vCPUs (Intel Xeon).", "Our DFT code, DD-RSH-CAM's screened stand-in single point with band energies (20 atoms, 30 k-points, bands at 4 k-points): 13 min on 32 vCPUs (Intel Xeon).", "Our DFT code, r²SCAN single point (20 atoms, 24 k-points): 25 s on 4 vCPUs (AMD EPYC).", "Our DFT code, r²SCAN single point (20 atoms, 72 k-points): 20 s on 16 vCPUs (AMD EPYC).", "Our DFT code, r²SCAN single point with band energies, 3 runs (20 atoms, 24 k-points): from 15 s (bands at 15 k-points) to 26 s (bands at 84 k-points) on 16 vCPUs (AMD EPYC), summing to 61 s.", "Our DFT code, HSE06 single point with band energies (20 atoms, 30 k-points, bands at 4 k-points): 6.8 min on 32 vCPUs (Intel Xeon).", "Our DFT code, r²SCAN single point with band energies (20 atoms, 45 k-points, bands at 4 k-points): 17 s on 16 vCPUs (Intel Xeon).", "Our DFT code, r²SCAN DFPT Γ-point phonons, permittivity and Born charges with their ground state (20 atoms, 36 k-points, further k-points of its own for the field's response): 4.5 min on 16 vCPUs (Intel Xeon).", "pydefect, finite-size charge corrections, 15 runs: 2 to 3 s each on 4 vCPUs (AMD EPYC), summing to 38 s.", "Its runs, timed or not, include those on the perfect crystal, and the semilocal search for the defect's structures."]}}